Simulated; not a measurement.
{"formula": "ZnSnP2O7", "space_group": "P-1", "property": "refractive index and optical absorption", "method": {"name": "r²SCAN by independent particles, moved to HSE06's gap, without excitons, local fields, phonons or spin–orbit coupling", "program": "dft", "known_error": "In our tests on 54 crystals with direct gaps over 1.2 eV, it missed the refractive index measured below the gap by 3% on average, while Abbe numbers were about a quarter too high, and absorption near the edge was often only half the measured."}, "notes": ["Coordinates of k are in the reciprocal axes of the conventional cell.", "The remaining notes are on the crystal's structure and ground state.", "The gap in r²SCAN is typically 20 to 30% too narrow, by our tests."], "caution": "The crystal's structure or ground state is in some doubt; see the notes after the results.", "values": {"refractive_index_at_long_wavelengths": 1.74, "electronic_permittivity": 3.02, "refractive_index_at_589_nm": 1.77, "refractive_index_at_589_nm_by_polarisation": {"at 52° from b": 1.74, "at 46° from b": 1.76, "at 28° from a": 1.8}, "birefringence_at_long_wavelengths": 0.048, "birefringence_at_589_nm": 0.053, "abbe_number": 37, "onset_of_direct_absorption_at_1_per_μm_eV": 5.23, "onset_above_band_gap_eV": 0.23, "onset_of_direct_absorption_at_10_per_μm_eV": 5.44, "direct_absorption_at_589_nm_per_μm": 0, "efficiency_of_an_ideal_solar_cell_0.5_μm_thick_by_direct_absorption_percent": 0.0}, "structure": {"cell": {"a": 6.816, "b": 6.854, "c": 7.269, "alpha": 70.4, "beta": 85.64, "gamma": 73.87}, "sites": [["Zn", "2i", 0.2106, 0.4609, 0.0798], ["Sn", "2i", 0.268, 0.7786, 0.4065], ["P", "2i", 0.1834, 0.3092, 0.7083], ["P", "2i", 0.3653, 0.8359, 0.8269], ["O", "2i", 0.033, 0.28, 0.5862], ["O", "2i", 0.0809, 0.4106, 0.8653], ["O", "2i", 0.2146, 0.834, 0.6846], ["O", "2i", 0.318, 0.0767, 0.8363], ["O", "2i", 0.3329, 0.4303, 0.5905], ["O", "2i", 0.3338, 0.6959, 0.0335], ["O", "2i", 0.413, 0.2179, 0.2352]], "relaxed_in": "r²SCAN", "starting_structure": "a calculated one from the Materials Project"}, "ground_state": {"method": "r²SCAN", "program": "dft", "energy_above_hull_meV_per_atom": 39, "magnetic_order": "none"}, "notes_on_the_results": {"notes": ["Every transition is moved up by 0.83 eV, which makes the least direct gap 5.07 eV, as in HSE06. The band gap in HSE06 is 5.00 eV, and without phonons nothing is absorbed between the two.", "The transition across r²SCAN's least direct gap, at a point near k = (0.36, 0.4, 0.38), is weak: its Kane energy 2|p|²/m is 0.03 eV, as a mean over polarisations. The first transition at that point whose mean Kane energy is 1 eV or more lies 0.44 eV higher.", "Some polarisation reaches 1 per μm at 5.17 eV, and at 5.39 eV all of them do, a spread of 0.21 eV. The first polarisation lies nearly perpendicular to the bc plane and the last at 27° from c, 69° apart.", "Up to 12 eV, the mean ε₂, smoothed, has peaks of 2.5 at 5.7 eV, 1.8 at 6.6 eV and 3.1 at 7.9 eV.", "The onsets share the error of HSE06's gap. In our tests on crystals other than halides to which it gave 4 to 6 eV, HSE06 missed 14 measured band gaps by 0.4 eV on average, nearly always too narrow, and 28 edges of absorption by as much, either way.", "The remaining notes are on the crystal's structure and ground state.", "Another structure of this formula, one from the Materials Project in space group P2_1/c, lies 7 meV per atom below the crystal."]}, "run_times": {"this_property": ["HSE06 single point with band energies (22 atoms, 18 k-points, bands at 9 k-points): 28 s on 16 vCPUs (AMD EPYC).", "r²SCAN single point with independent-particle optics, 2 runs (22 atoms, 4×4×4 k-mesh): 15 s (1 k-point for the optics, 39 empty bands) and 4.4 min (66 empty bands) on 16 vCPUs (AMD EPYC).", "Together these used 81 vCPU-minutes."]}}